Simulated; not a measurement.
{"formula": "Bi2ZnB2O7", "space_group": "Pba2", "property": "an insulator's quasiparticle gap, as photoemission measures it", "method": {"name": "G₀W₀, starting from the crystal as relaxed in r²SCAN", "program": "dft", "settings": {"start": "r²SCAN"}, "as_run": ["G₀W₀ from r²SCAN, by the DFT code, on the structure that r²SCAN relaxed in the DFT code, with the screening's full dependence on frequency and without spin–orbit coupling or phonons. G₀W₀'s gap includes the effect of the self-energy's off-diagonal terms."], "by_quantity": ["band gap, least direct gap: G₀W₀ from r²SCAN"], "in_general": "One step of many-body perturbation theory corrects a starting functional's band edges for screened exchange and correlation. Excitons, phonons and spin–orbit coupling, which usually lower absorption edges, are left out. Started from r²SCAN it averaged 0.1 eV above 24 simple solids' measured gaps, and started from HSE06 0.3, scattering by 0.2. Those tests extrapolated the basis, where this calculation takes the DFT code's correction for it, and their errors needn't hold where compact d or f levels form a band edge. None of these tests had the self-energy's off-diagonal terms. The DFT code calculates the quasiparticle levels. Our own scripts extrapolate them in k-points, apply the DFT code's correction for the incomplete basis and the effect of its off-diagonal terms, interpolate the corrections onto the crystal's denser bands, and for heavy atoms may estimate spin–orbit coupling from its effect in r²SCAN."}, "caution": "Some of these results are doubtful; see the notes after them.", "values": {"band_gap_by_G₀W₀_from_r²SCAN_in_eV": 4.35, "least_direct_gap_by_G₀W₀_from_r²SCAN_in_eV": 4.53, "excess_of_the_least_direct_gap_over_the_band_gap_by_G₀W₀_from_r²SCAN_in_eV": 0.18}, "structure": {"cell": {"a": 10.831, "b": 11.009, "c": 4.903}, "sites": [["Bi", "4c", 0.0155, 0.1873, 0.0023], ["Bi", "4c", 0.1801, 0.5326, 0], ["Zn", "4c", 0.2411, 0.2597, 0.5111], ["B", "4c", 0.015, 0.6271, 0.4575], ["B", "4c", 0.1159, 0.9802, 0.4974], ["O", "2a", 0, 0, 0.622], ["O", "2b", 0, 0.5, 0.3675], ["O", "4c", 0.0212, 0.6411, 0.7533], ["O", "4c", 0.0861, 0.2981, 0.3336], ["O", "4c", 0.1306, 0.672, 0.3158], ["O", "4c", 0.1346, 0.0234, 0.2424], ["O", "4c", 0.198, 0.9158, 0.6453], ["O", "4c", 0.2, 0.175, 0.8443]], "relaxed_in": "r²SCAN", "starting_structure": "a measured one from the Crystallography Open Database"}, "notes_on_the_results": {"notes": ["G₀W₀ from r²SCAN, by the DFT code, on the structure that r²SCAN relaxed in the DFT code, with the screening's full dependence on frequency and without spin–orbit coupling or phonons. G₀W₀'s gap includes the effect of the self-energy's off-diagonal terms.", "Band gap by G₀W₀: 4.35 eV, indirect, from Γ to the zone-boundary point k = (0, 0, 0.5). The least direct gap is 4.53 eV, at the zone-boundary point k = (0, 0, 0.5). Here k is in the reciprocal axes of the conventional cell.", "In r²SCAN, G₀W₀'s two edge states lie 2.96 eV apart. With bare exact exchange in place of r²SCAN's exchange and correlation they would lie 10.5 eV apart, so screening and the bands' mixing together take back 6.2 eV. The quasiparticles' weights Z are 0.78 at the top and 0.84 at the bottom.", "Convergence: 8 k-points, with the screening and the empty bands cut off at 100 eV, give an unconverged 3.85 eV between the two states that form the edges once the basis is corrected, but before the bands mix. Extrapolating the mesh, from 4 and 8 points, changes that by −0.01 eV. The DFT code's own correction for the incomplete basis, taken from two further runs on that finer mesh, one without it and one with it and with the program's own choice of bands and screening cutoff, changes it by +0.52 eV. The self-energy's off-diagonal terms, which let the bands mix, are from one more run on that mesh, and change the gap by −0.01 eV. The numerical error is about ±0.25 eV, mostly from the basis. That error's share from the basis isn't measured for this crystal, but is taken as 40% of the correction, and at least 0.25 eV. That of the mixing isn't estimated, and is left out.", "Where r²SCAN mixes Zn's filled 3d levels into the valence top, the off-diagonal terms can undo part of that and raise the top, though no second code has checked by how much. The weights Z, the gaps between the same states and any remark on the bands' order are for the states before they mix. The compact d levels of Zn converge very slowly with the basis in GW, so where they form a band edge, the gap rests on the DFT code's correction for that basis, and may be off by a few tenths of an eV. But its accuracy isn't established for Zn, where the error may be larger. Spin–orbit coupling narrows r²SCAN's gap by 0.29 eV, and with its effect on each edge G₀W₀ would give about 4.07 eV.", "The self-energy's off-diagonal terms, which G₀W₀ usually leaves out, are included here. They change its band gap by −0.01 eV, and that figure may be off by an amount that isn't measured for this crystal."], "on_the_method": {"caveats": ["Where r²SCAN mixes Zn's filled 3d levels into the valence top, the off-diagonal terms can undo part of that and raise the top, though no second code has checked by how much. The weights Z, the gaps between the same states and any remark on the bands' order are for the states before they mix. The compact d levels of Zn converge very slowly with the basis in GW, so where they form a band edge, the gap rests on the DFT code's correction for that basis, and may be off by a few tenths of an eV. But its accuracy isn't established for Zn, where the error may be larger.", "The self-energy's off-diagonal terms, which G₀W₀ usually leaves out, are included here. They change its band gap by −0.01 eV, and that figure may be off by an amount that isn't measured for this crystal.", "The numerical error is about ±0.25 eV, mostly from the basis. That error's share from the basis isn't measured for this crystal, but is taken as 40% of the correction, and at least 0.25 eV. That of the mixing isn't estimated, and is left out."], "uncertainty_of_the_calculation": {"band gap": "0.25 eV"}}}, "run_times": {"this_calculation": ["G₀W₀@r²SCAN quasiparticle energies with their ground state, 2 runs (48 atoms, 1,507 bands, 100 eV screening cutoff): 5.8 min (4 k-points) and 46 min (8 k-points) on 16 vCPUs.", "G₀W₀@r²SCAN quasiparticle energies without the basis correction, with their ground state (48 atoms, 8 k-points, 1,507 bands, 100 eV screening cutoff): 2.1 min on 16 vCPUs (Intel Xeon).", "G₀W₀@r²SCAN quasiparticle energies with the basis correction, with their ground state (48 atoms, 8 k-points, 937 bands, 101 eV screening cutoff): 4.7 min on 16 vCPUs (Intel Xeon).", "G₀W₀@r²SCAN quasiparticle energies with the basis correction and off-diagonal terms, with their ground state (48 atoms, 8 k-points, 937 bands, 101 eV screening cutoff): 2.8 min on 16 vCPUs (Intel Xeon).", "r²SCAN single point with band energies, 2 runs (48 atoms, 16 k-points): 46 s (bands at 2 k-points) and 50 s (bands at 3 k-points) on 4 vCPUs (AMD EPYC).", "r²SCAN+SOC single point with band energies (48 atoms, 16 k-points, with a search for the band edges over many further k-points): 40 min on 16 vCPUs (AMD EPYC).", "Together these used 27 vCPU-hours."]}}